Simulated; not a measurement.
{"formula": "SnMo6Te6", "space_group": "C2/m", "property": "relaxed structure and formation energy", "method": {"name": "r²SCAN+rVV10", "program": "dft", "known_error": "On layered crystals in our tests, it missed measured formation enthalpies by 0.08 eV per atom and volumes by 1.9% on average. Its competing phases and elements may have used any of our builds. Put on one zero, their energies agreed within 0.13 meV per atom in nine of ten, but about one magnetic run in fifty ended in another state."}, "notes": ["A learned potential took the relaxation's first steps, and DFT finished it. No distortion of lower symmetry was looked for, except any that an order of spins or orbitals brings, so the crystal may be unstable against one.", "The values with spin–orbit coupling rest on a further run, with no atom moved. All the others leave it out.", "The hull is built from a list of measured and predicted phases of these elements, in the same method. Most of those were relaxed by a learned potential and then loosely by DFT, which in a few left the potential's cell as it was.", "In our tests the cohesive energies of 22 transition metals missed by 0.4 eV per atom on average, and a compound carries its elements' errors in proportion.", "A label such as Mo1 counts that element's sites, in the structure's order.", "The formation energy is relative to grey Sn, bcc Mo and trigonal Te.", "Our list of phases has no other structure of this formula, so none was compared."], "caution": "Some of these results are doubtful; see the notes after them.", "values": {"formation_energy_eV_per_atom": -0.227, "energy_above_hull_meV_per_atom": 12, "cohesive_energy_eV_per_atom": 4.42, "band_gap_eV": 0.0, "states_at_fermi_level_per_eV_per_atom": 0.13, "unenhanced_sommerfeld_coefficient_mJ_per_K2_per_mol_of_atoms": 0.31, "density_g_per_cm3": 7.09, "volume_Å3_per_atom": 26.29, "magnetic_order": "none", "formation_energy_with_spin_orbit_eV_per_atom": -0.218, "band_gap_with_spin_orbit_eV": 0.0, "states_at_fermi_level_with_spin_orbit_per_eV_per_atom": 0.13, "dimensions_of_bonding": 2, "is_polar": false, "nearest_neighbours_Å": {"Mo–Mo": 2.62, "Mo–Te": 2.8, "Sn–Te": 3.1}, "neighbours": {"Sn": "6 Te (2 at 3.10 and 4 at 3.22 Å) [SnTe₆ octahedron, angles 82 to 98°]", "Mo1, Mo2 and Mo3": "6 Mo at 2.62 to 2.75 Å and 4 Te at 2.80 to 2.92 Å", "Te1": "4 Mo (1 at 2.80, 1 at 2.81 and 2 at 2.84 Å)", "Te2": "4 Mo (1 at 2.83 and 3 at 2.88 Å) and 1 Sn at 3.10 Å", "Te3": "4 Mo (1 at 2.84, 2 at 2.91 and 1 at 2.92 Å) and 2 Sn at 3.22 Å"}, "shortest_distances_of_other_pairs_Å": {"Sn–Mo": 3.52}, "lowest_mixture_of_other_formulas": [{"formula": "Mo3Te4", "space_group": "R-3", "share_of_atoms": 0.673, "formation_energy_eV_per_atom": -0.291, "structure_is_from": "the Materials Project"}, {"formula": "Mo", "share_of_atoms": 0.173}, {"formula": "SnTe", "space_group": "Fm-3m", "share_of_atoms": 0.154, "formation_energy_eV_per_atom": -0.283, "structure_is_from": "the Materials Project"}], "energy_above_that_mixture_meV_per_atom": 12}, "structure": {"cell": {"a": 17.893, "b": 4.557, "c": 9.273, "beta": 115.29}, "sites": [["Sn", "2a", 0, 0, 0], ["Mo", "4i", 0.1585, 0, 0.3901], ["Mo", "4i", 0.2808, 0, 0.6821], ["Mo", "4i", 0.3123, 0, 0.429], ["Te", "4i", 0.1175, 0, 0.6496], ["Te", "4i", 0.1901, 0, 0.1105], ["Te", "4i", 0.4527, 0, 0.7292]], "relaxed_in": "r²SCAN+rVV10", "before_relaxation": {"source": "a guess, made by putting other elements into another crystal's structure, and relaxing or resizing it with learned potentials", "space_group": "C2/m", "cell": {"a": 18.34, "b": 4.612, "c": 9.512, "beta": 118.14}, "sites": [["Sn", "2a", 0, 0, 0], ["Mo", "4i", 0.1581, 0, 0.3835], ["Mo", "4i", 0.2819, 0, 0.6805], ["Mo", "4i", 0.3119, 0, 0.4358], ["Te", "4i", 0.1203, 0, 0.6363], ["Te", "4i", 0.1895, 0, 0.1153], ["Te", "4i", 0.4524, 0, 0.7367]]}}, "notes_on_the_results": {"notes": ["The states at the Fermi level are averaged over about 0.1 eV. Its bands overlap so little that this average may be what gives it most of them, so they and the Sommerfeld coefficient are only rough.", "Through its 6 Te, Sn shares faces with 2 Mo, edges with 2 Sn and 4 Mo, and corners with 10 Mo. Through its 4 Te, Mo1 shares a face with 1 Sn, edges with 4 Mo, and corners with 2 Sn and 4 Mo (Mo–Te–Mo 55 to 103°). Through its 4 Te, Mo2 shares edges with 2 Sn and 4 Mo, and corners with 4 Mo (Mo–Te–Mo 54 to 104°). Through its 4 Te, Mo3 shares edges with 4 Mo, and corners with 3 Sn and 4 Mo (Mo–Te–Mo 54 to 107°).", "The strongest bonds, judged by their lengths, form layers, and the shortest contact between those is Te–Te at 3.90 Å.", "No lower state came from starting with parallel spins.", "It has no gap, as the valence and conduction bands overlap, by at least 0.19 eV.", "With spin–orbit coupling it has no gap, as the valence and conduction bands overlap by at least 0.16 eV. Without it there is none, as they overlap by at least 0.19 eV. The two overlaps come from different k-points, so a change in them needn't all be the coupling's.", "Its bands, in r²SCAN+rVV10, touch or overlap only slightly, and that functional can close a real gap."]}, "run_times": {"relaxation_and_ground_state": ["The learned potential PET-MAD, first guess at the structure, which DFT may not use (13 atoms): 13 s on 4 vCPUs (AMD EPYC).", "r²SCAN+rVV10 single point (13 atoms, 36 k-points, spin-polarised): 30 s on 4 vCPUs (AMD EPYC).", "r²SCAN+rVV10 single point, 3 runs (13 atoms, 108 k-points, light settings): from 7 s to 11 s (spin-polarised) on 16 vCPUs (AMD EPYC), summing to 28 s.", "r²SCAN+rVV10 relaxation, 2 runs (13 atoms): 17 s (288 k-points, 2 steps) and 23 s (120 k-points, 7 steps) on 16 vCPUs (AMD EPYC).", "r²SCAN+rVV10 single point with band energies, 3 runs (13 atoms, 144 k-points): from 12 s (bands at 15 k-points) to 34 s (bands at 180 k-points) on 16 vCPUs (AMD EPYC), summing to 60 s.", "r²SCAN+rVV10 single point with density of states (13 atoms, 80 k-points, 640-point k-mesh for the density of states): 20 s on 16 vCPUs (AMD EPYC).", "r²SCAN+rVV10+SOC single point with density of states (13 atoms, 80 k-points, 640-point k-mesh for the density of states): 71 s on 16 vCPUs (AMD EPYC).", "r²SCAN+rVV10+SOC single point with band energies (13 atoms, 80 k-points, bands at 12 k-points): 24 s on 16 vCPUs (AMD EPYC).", "Together these used 68 vCPU-minutes."]}}